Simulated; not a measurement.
{"formula": "Co2Pt", "space_group": "C2/m", "property": "electric field gradients and quadrupole couplings", "method": {"name": "r²SCAN", "program": "dft", "known_error": "These runs use the DFT code's usual PAW data, as the ground state did."}, "notes": ["The gradients are for atoms at rest. Vzz is the tensor's principal value of largest size. A coupling is the size of eQVzz/h, for the isotope's tabulated quadrupole moment Q (Stone, IAEA, INDC(NDS)-0833, 2021). A site's number counts its element's sites in the structure's order.", "Spin–orbit coupling is left out, which can move the gradients at and beside Pt. In our tests it moved some heavy elements' by next to nothing, and Bi's in Bi₂Se₃ by over half.", "We haven't compared a gradient at Pt with measurement, so the known error doesn't cover it.", "The gradients are those of the magnetic state, whose order, uneven filling of the orbitals or slight distortion can give a site a gradient or an asymmetry that the structure's symmetry forbids. Where it makes a site's atoms differ, the largest is given. An NQR line leaves out the hyperfine field of that order, which would split it.", "The remaining notes are on the crystal's structure and ground state.", "r²SCAN puts the magnetic metals Cr, Fe and Co too low in energy beside many of their compounds, so one that has been made can seem unstable, most of all where that element is among its competing phases.", "r²SCAN can give a metal moments that are too large, or that the real one lacks, and can choose the wrong order."], "caution": "Some of these results are doubtful; see the notes after them.", "structure": {"cell": {"a": 8.197, "b": 3.702, "c": 5.22, "beta": 107.31}, "sites": [["Co", "2a", 0, 0, 0], ["Co", "2c", 0, 0, 0.5], ["Co", "4i", 0.3314, 0, 0.1619], ["Pt", "4i", 0.3398, 0, 0.6778]], "relaxed_in": "r²SCAN", "starting_structure": "a calculated one from the Alexandria database"}, "values": {"sites": {"Co1": {"Vzz_1e21_V_per_m2": 3.35, "asymmetry": 0.77, "isotope": "59Co", "quadrupole_coupling_size_MHz": 34.0, "highest_NQR_line_MHz": 6.83}, "Co2": {"Vzz_1e21_V_per_m2": -2.55, "asymmetry": 0.67, "isotope": "59Co", "quadrupole_coupling_size_MHz": 25.9, "highest_NQR_line_MHz": 5.28}, "Co3": {"Vzz_1e21_V_per_m2": 0.9, "asymmetry": 0.3, "isotope": "59Co", "quadrupole_coupling_size_MHz": 9.12, "highest_NQR_line_MHz": 1.94}, "Pt": {"Vzz_1e21_V_per_m2": 4.81, "asymmetry": 0.57, "Vzz_axis": "at 41° to its shortest bond (to Co)"}}}, "ground_state": {"method": "r²SCAN", "program": "dft", "energy_above_hull_meV_per_atom": 47, "magnetic_order": "ferromagnetic"}, "notes_on_the_results": {"notes": ["By Löwdin's projections in the DFT code, Pt's d orbitals hold 9.07 electrons, and dxy + dx²−y² − (dxz + dyz)/2 − dz² is 0.00, with z along the axis of Vzz. These counts move charge from anions to cations, so they compare only between sites with like neighbours, and to about 0.03 electron. A positive imbalance makes Vzz more positive, but uneven p orbitals, which aren't counted, often outweigh it.", "The gradient at Pt is what is left of large parts that cancel.", "At Co1, Co2 and Co3, a coarser mesh of k-points may change the gradient by up to a quarter, or by 0.04 × 10²¹ V/m² where it is small.", "The remaining notes are on the crystal's structure and ground state.", "Another structure of this formula, one from Alexandria in space group Pnma, lies 6 meV per atom below the crystal."]}, "run_times": {"this_property": ["r²SCAN single point with electric field gradients (6 atoms, 6,084 k-points, spin-polarised): 4.8 min on 16 vCPUs (Intel Xeon).", "r²SCAN single point with electric field gradients on a coarser k-mesh as a check (6 atoms, 2,304 k-points, spin-polarised): 87 s on 16 vCPUs (Intel Xeon).", "r²SCAN single point (6 atoms, 1,280 k-points, spin-polarised): 5.2 min on 16 vCPUs (AMD EPYC).", "Together these used 3.0 vCPU-hours."]}}